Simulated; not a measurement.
{"formula": "CaLaCo", "space_group": "P-3m1", "property": "electric field gradients and quadrupole couplings", "method": {"name": "r²SCAN", "program": "dft", "known_error": "In our tests on 74 crystals, none a known magnet or with a U, 83 quadrupole couplings lay typically 10% from the measured ones, but small ones can be far off, and in four salts with nearly degenerate d orbitals Fe's Mössbauer splittings were mostly 1.6 to 3 times too large."}, "notes": ["The gradients are for atoms at rest. Vzz is the tensor's principal value of largest size. A coupling is the size of eQVzz/h, for the isotope's tabulated quadrupole moment Q (Stone, IAEA, INDC(NDS)-0833, 2021).", "The remaining notes are on the crystal's structure and ground state.", "r²SCAN puts the magnetic metals Cr, Fe and Co too low in energy beside many of their compounds, so one that has been made can seem unstable, most of all where that element is among its competing phases.", "r²SCAN can give a metal moments that are too large, or that the real one lacks, and can choose the wrong order."], "caution": "Some of these results are doubtful; see the notes after them.", "structure": {"cell": {"a": 4.006, "c": 13.945}, "sites": [["Ca", "2d", "1/3", "2/3", 0.1155], ["La", "2c", 0, 0, 0.3571], ["Co", "2d", "1/3", "2/3", 0.4972]], "relaxed_in": "r²SCAN", "starting_structure": "a guess, made by putting other elements into another crystal's structure, and relaxing or resizing it with learned potentials"}, "values": {"sites": {"Ca": {"Vzz_1e21_V_per_m2": null}, "La": {"Vzz_1e21_V_per_m2": null}, "Co": {"Vzz_1e21_V_per_m2": 4.98, "asymmetry": 0.0, "Vzz_axis": "along c", "isotope": "59Co", "quadrupole_coupling_size_MHz": 50.6, "highest_NQR_line_MHz": 10.8}}}, "ground_state": {"method": "r²SCAN", "program": "dft", "energy_above_hull_meV_per_atom": 20, "magnetic_order": "antiferromagnetic"}, "notes_on_the_results": {"notes": ["In 10²¹ V/m², Vzz comes out as +0.78 (asymmetry 0.00) at Ca and −5.05 (asymmetry 0.00) at La. That isn't given as a value, since it changes much with the k-points.", "At Co, a coarser mesh of k-points changes the gradient by 6%.", "The gradients are those of the magnetic state, whose order, uneven filling of the orbitals or slight distortion can give a site a gradient or an asymmetry that the structure's symmetry forbids. Where it makes a site's atoms differ, the largest is given. Vzz runs from +4.72 to +4.98 at Co, from −0.19 to +0.78 at Ca and from −5.05 to −1.95 at La. An NQR line leaves out the hyperfine field of that order, which would split it.", "The remaining notes are on the crystal's structure and ground state.", "In its magnetic order, a distortion shifts atoms by up to 0.04 Å, which is averaged out in the structure that is given."]}, "run_times": {"this_property": ["r²SCAN single point with electric field gradients (24 atoms, 441 k-points, spin-polarised): 29 min on 32 vCPUs (AMD EPYC).", "r²SCAN single point with electric field gradients (24 atoms, 144 k-points, spin-polarised): 17 min on 16 vCPUs (AMD EPYC).", "r²SCAN single point (24 atoms, 144 k-points, spin-polarised): 16 min on 16 vCPUs (AMD EPYC).", "Together these used 24 vCPU-hours."]}}